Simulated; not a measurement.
{"formula": "PbCN2", "space_group": "Pnma", "property": "infrared spectrum", "method": {"name": "r²SCAN+rVV10, from the harmonic vibrations at Γ and the Born charges, with the response to a field in r²SCAN", "program": "dft", "known_error": "In our tests of r²SCAN on 200 measured infrared and Raman lines of 41 crystals, half of the frequencies were within 1.6% and nine in ten within 7%, soft ones worst, but no intensity was compared with a measurement."}, "notes": ["By symmetry, the optical modes are 8Ag + 4B1g + 8B2g + 4B3g, seen in Raman spectra alone; 7B1u + 3B2u + 7B3u, seen in infrared spectra alone; and 4Au, seen in neither.", "Only a few kinds of bond are examined in naming a mode's motion, so it may also stretch others.", "The lines are at their harmonic, transverse frequencies. Stability away from Γ wasn't calculated. Intensities are areas, averaged over directions and for a mole of the formula as it's written. A relative one has the largest as 100, and is null where symmetry forbids the line. Brackets give the direction of the field that is absorbed. Only the main shares of the kinetic energy are given.", "The values leave out spin–orbit coupling.", "The remaining notes are on the crystal's structure and ground state.", "With spin–orbit coupling a gap in r²SCAN+rVV10 is usually too narrow, so it needn't be nearer the real one than the gap without."], "caution": "Some of these results are doubtful; see the notes after them.", "structure": {"cell": {"a": 5.535, "b": 3.83, "c": 11.714}, "sites": [["Pb", "4c", 0.1097, 0.25, 0.1378], ["C", "4c", 0.3814, 0.25, 0.9005], ["N", "4c", 0.0812, 0.25, 0.6425], ["N", "4c", 0.1723, 0.25, 0.9392]], "relaxed_in": "r²SCAN+rVV10", "starting_structure": "a calculated one from the Materials Project"}, "values": {"infrared_active_lines": 17, "strongest_line_cm-1": 2012, "its_intensity_km_per_mol": 5986, "total_intensity_km_per_mol": 8513, "highest_polar_longitudinal_frequency_cm-1": 2164, "lines": [{"frequency_cm-1": 16, "symmetry": "Au", "relative_intensity": null, "raman_active": false, "kinetic_energy": "Pb 97%"}, {"frequency_cm-1": 29, "symmetry": "B1u (∥ c)", "relative_intensity": 0, "raman_active": false, "kinetic_energy": "Pb 81%"}, {"frequency_cm-1": 33, "symmetry": "B3g", "relative_intensity": null, "raman_active": true, "kinetic_energy": "Pb 99%"}, {"frequency_cm-1": 40, "symmetry": "B1g", "relative_intensity": null, "raman_active": true, "kinetic_energy": "Pb 99%"}, {"frequency_cm-1": 51, "symmetry": "B3u (∥ a)", "relative_intensity": 0, "raman_active": false, "kinetic_energy": "Pb 88%"}, {"frequency_cm-1": 54, "symmetry": "Ag", "relative_intensity": null, "raman_active": true, "kinetic_energy": "Pb 98%"}, {"frequency_cm-1": 65, "symmetry": "B2g", "relative_intensity": null, "raman_active": true, "kinetic_energy": "Pb 97%"}, {"frequency_cm-1": 83, "symmetry": "B2u (∥ b)", "relative_intensity": 7, "raman_active": false, "kinetic_energy": "N 56%, C 28%, Pb 16%", "motion": "shifts CN₂ groups"}, {"frequency_cm-1": 98, "symmetry": "Ag", "relative_intensity": null, "raman_active": true, "kinetic_energy": "Pb 67%, N 30%"}, {"frequency_cm-1": 106, "symmetry": "Au", "relative_intensity": null, "raman_active": false, "kinetic_energy": "N 66%, C 31%", "motion": "shifts CN₂ groups"}, {"frequency_cm-1": 108, "symmetry": "B2g", "relative_intensity": null, "raman_active": true, "kinetic_energy": "Pb 95%"}, {"frequency_cm-1": 110, "symmetry": "B3u (∥ a)", "relative_intensity": 6, "raman_active": false, "kinetic_energy": "N 69%, C 20%", "motion": "shifts CN₂ groups"}, {"frequency_cm-1": 114, "symmetry": "Ag", "relative_intensity": null, "raman_active": true, "kinetic_energy": "N 58%, Pb 31%"}, {"frequency_cm-1": 117, "symmetry": "B1u (∥ c)", "relative_intensity": 2, "raman_active": false, "kinetic_energy": "N 61%, C 22%, Pb 18%", "motion": "shifts CN₂ groups"}, {"frequency_cm-1": 150, "symmetry": "B1g", "relative_intensity": null, "raman_active": true, "kinetic_energy": "N 68%, C 32%", "motion": "shifts CN₂ groups"}, {"frequency_cm-1": 157, "symmetry": "B2g", "relative_intensity": null, "raman_active": true, "kinetic_energy": "N 80%, C 17%", "motion": "shifts CN₂ groups"}, {"frequency_cm-1": 173, "symmetry": "B3g", "relative_intensity": null, "raman_active": true, "kinetic_energy": "N 68%, C 32%", "motion": "shifts CN₂ groups"}, {"frequency_cm-1": 176, "symmetry": "B1u (∥ c)", "relative_intensity": 1, "raman_active": false, "kinetic_energy": "N 69%, C 17%", "motion": "shifts CN₂ groups"}, {"frequency_cm-1": 183, "symmetry": "B3u (∥ a)", "relative_intensity": 5, "raman_active": false, "kinetic_energy": "N 78%"}, {"frequency_cm-1": 186, "symmetry": "Ag", "relative_intensity": null, "raman_active": true, "kinetic_energy": "N 69%, C 29%", "motion": "shifts CN₂ groups"}, {"frequency_cm-1": 201, "symmetry": "B2g", "relative_intensity": null, "raman_active": true, "kinetic_energy": "N 71%, C 26%", "motion": "shifts CN₂ groups"}, {"frequency_cm-1": 247, "symmetry": "B3g", "relative_intensity": null, "raman_active": true, "kinetic_energy": "N 99%", "motion": "turns CN₂ groups"}, {"frequency_cm-1": 249, "symmetry": "B1g", "relative_intensity": null, "raman_active": true, "kinetic_energy": "N 99%", "motion": "turns CN₂ groups"}, {"frequency_cm-1": 255, "symmetry": "B2u (∥ b)", "relative_intensity": 0, "raman_active": false, "kinetic_energy": "N 100%", "motion": "turns CN₂ groups"}, {"frequency_cm-1": 260, "symmetry": "Au", "relative_intensity": null, "raman_active": false, "kinetic_energy": "N 99%", "motion": "turns CN₂ groups"}, {"frequency_cm-1": 303, "symmetry": "B2g", "relative_intensity": null, "raman_active": true, "kinetic_energy": "N 79%, C 19%", "motion": "stretches Pb–N"}, {"frequency_cm-1": 309, "symmetry": "Ag", "relative_intensity": null, "raman_active": true, "kinetic_energy": "N 78%, C 20%", "motion": "stretches Pb–N"}, {"frequency_cm-1": 355, "symmetry": "B1u (∥ c)", "relative_intensity": 2, "raman_active": false, "kinetic_energy": "N 83%", "motion": "turns CN₂ groups"}, {"frequency_cm-1": 365, "symmetry": "B3u (∥ a)", "relative_intensity": 0, "raman_active": false, "kinetic_energy": "N 66%, C 27%", "motion": "stretches Pb–N"}, {"frequency_cm-1": 635, "symmetry": "B2u (∥ b)", "relative_intensity": 0, "raman_active": false, "kinetic_energy": "C 67%, N 33%", "motion": "bends CN₂ groups"}, {"frequency_cm-1": 636, "symmetry": "Au", "relative_intensity": null, "raman_active": false, "kinetic_energy": "C 67%, N 33%", "motion": "bends CN₂ groups"}, {"frequency_cm-1": 640, "symmetry": "B1g", "relative_intensity": null, "raman_active": true, "kinetic_energy": "C 68%, N 32%", "motion": "bends CN₂ groups"}, {"frequency_cm-1": 641, "symmetry": "B3g", "relative_intensity": null, "raman_active": true, "kinetic_energy": "C 68%, N 32%", "motion": "bends CN₂ groups"}, {"frequency_cm-1": 647, "symmetry": "B1u (∥ c)", "relative_intensity": 0, "raman_active": false, "kinetic_energy": "C 64%, N 36%", "motion": "bends CN₂ groups"}, {"frequency_cm-1": 651, "symmetry": "B3u (∥ a)", "relative_intensity": 0, "raman_active": false, "kinetic_energy": "C 60%, N 40%", "motion": "bends CN₂ groups"}, {"frequency_cm-1": 656, "symmetry": "Ag", "relative_intensity": null, "raman_active": true, "kinetic_energy": "C 64%, N 36%", "motion": "bends CN₂ groups"}, {"frequency_cm-1": 657, "symmetry": "B2g", "relative_intensity": null, "raman_active": true, "kinetic_energy": "C 64%, N 36%", "motion": "bends CN₂ groups"}, {"frequency_cm-1": 1291, "symmetry": "B1u (∥ c)", "relative_intensity": 0, "raman_active": false, "kinetic_energy": "N 99%", "motion": "stretches C–N symmetrically"}, {"frequency_cm-1": 1292, "symmetry": "B3u (∥ a)", "relative_intensity": 0, "raman_active": false, "kinetic_energy": "N 99%", "motion": "stretches C–N symmetrically"}, {"frequency_cm-1": 1300, "symmetry": "Ag", "relative_intensity": null, "raman_active": true, "kinetic_energy": "N 99%", "motion": "stretches C–N symmetrically"}, {"frequency_cm-1": 1300, "symmetry": "B2g", "relative_intensity": null, "raman_active": true, "kinetic_energy": "N 99%", "motion": "stretches C–N symmetrically"}, {"frequency_cm-1": 1958, "symmetry": "Ag", "relative_intensity": null, "raman_active": true, "kinetic_energy": "C 72%, N 28%", "motion": "stretches C–N antisymmetrically"}, {"frequency_cm-1": 1978, "symmetry": "B1u (∥ c)", "relative_intensity": 18, "raman_active": false, "kinetic_energy": "C 73%, N 27%", "motion": "stretches C–N antisymmetrically"}, {"frequency_cm-1": 1988, "symmetry": "B2g", "relative_intensity": null, "raman_active": true, "kinetic_energy": "C 72%, N 28%", "motion": "stretches C–N antisymmetrically"}, {"frequency_cm-1": 2012, "symmetry": "B3u (∥ a)", "relative_intensity": 100, "raman_active": false, "kinetic_energy": "C 72%, N 28%", "motion": "stretches C–N antisymmetrically"}]}, "ground_state": {"method": "r²SCAN+rVV10", "program": "dft", "energy_above_hull_meV_per_atom": 53, "magnetic_order": "none"}, "notes_on_the_results": {"notes": ["The Born charges, as means over directions and each element's atoms, are 3.57 for Pb, 1.86 for C and −2.72 for N. A line's dipole needn't follow from the mean Born charges, since their principal values run from −0.75 to 6.90 for C and from −5.21 to −1.03 for N.", "The lowest vibration at Γ, at 16 cm⁻¹, is too near zero to tell whether the crystal would distort.", "The remaining notes are on the crystal's structure and ground state.", "Spin–orbit coupling narrows the gap in r²SCAN+rVV10 little, if at all. In our tests on such compounds of Pb, Bi or Po, that gap was typically 20 to 30% narrower than HSE06's, which may itself be too wide."]}, "run_times": {"this_property": ["r²SCAN+rVV10 finite-difference Γ-point phonons with their ground state (16 atoms, 64 k-points): 53 s on 16 vCPUs (Intel Xeon).", "r²SCAN DFPT permittivity and Born charges with their ground state (16 atoms, 64 k-points, further k-points of its own for the field's response): 19 s on 16 vCPUs (AMD EPYC).", "Together these used 19 vCPU-minutes."]}}